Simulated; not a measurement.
{"formula": "V2O5", "space_group": "Pbam", "property": "band gap under pressure", "method": {"name": "r²SCAN, from cells of slightly less and more volume with the shape and atoms relaxed, at 0 K", "program": "dft", "known_error": "In our tests of r²SCAN on nine mostly stiff crystals without moments, the gap's dE/d ln V was on average 1.0 eV from the measured one and its dE/dP 7 meV per GPa, though a soft crystal's error per GPa can be many times that."}, "notes": ["The remaining notes are on the crystal's structure and ground state.", "The gap in r²SCAN is typically 20 to 30% too narrow, by our tests."], "caution": "Some of these results are doubtful; see the notes after them.", "structure": {"cell": {"a": 4.874, "b": 12.17, "c": 3.222}, "sites": [["V", "4g", 0.1266, 0.1363, 0], ["O", "2a", 0, 0, 0], ["O", "4g", 0.1522, 0.7922, 0], ["O", "4h", 0.2153, 0.6284, 0.5]], "relaxed_in": "r²SCAN", "starting_structure": "a calculated one from the Alexandria database"}, "values": {"gap_slope_with_pressure_meV_per_GPa": 14.5, "gap_slope_with_log_volume_eV": -0.39, "least_direct_gap_slope_with_log_volume_eV": null, "hydrostatic_bulk_modulus_GPa": 26.8}, "measured": ["Measured on V2O5 (Pmmn): bulk modulus 50 GPa."], "ground_state": {"method": "r²SCAN", "program": "dft", "energy_above_hull_meV_per_atom": 62, "band_gap_eV": 1.66, "magnetic_order": "none"}, "notes_on_the_results": {"notes": ["With 2% less and more volume (steps of 0.02 in ln V), and the shape and atoms relaxed, the pressure changes by +0.59 and −0.49 GPa, which is a bulk modulus of 26.8 GPa. Each 1% of volume changes a by 0.95%, b by −0.09% and c by 0.14%.", "The r²SCAN gap changes by +11 meV when squeezed and by −5 meV when stretched, so dE/d ln V is −0.39 eV and dE/dP is 14.5 meV per GPa. The two sides differ, so that slope is rough.", "The least direct gap changes by +8 meV when squeezed and by +4 meV when stretched. Those make no single slope. The squeezed side alone gives a dE/d ln V of −0.38 eV and the stretched side 0.22, and neither counts as a result.", "A slope of under 1 eV in the volume is within the method's error, so even its sign is unsure.", "The remaining notes are on the crystal's structure and ground state.", "The crystal lies 62 meV per atom above another structure of this formula, one from our own calculations in space group P4/n.", "Another structure of this formula, a measured one (COD 2020756) in space group Pmmn, lies 50 meV per atom below the crystal."]}, "run_times": {"this_property": ["r²SCAN relaxation in a fixed cell, 6 runs (14 atoms, 192 k-points): from 6 s (3 steps) to 14 s (6 steps) on 16 vCPUs (AMD EPYC), summing to 66 s.", "r²SCAN single point with band energies, 3 runs (14 atoms, 48 k-points, bands at 42 k-points): 10 to 12 s each on 4 vCPUs (AMD EPYC), summing to 33 s.", "Together these used 20 vCPU-minutes."]}}